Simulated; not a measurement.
{"fragment": "Al(hfac)Cl2", "formula": "AlC5HO2Cl2F6", "abbreviations": {"hfac": "hexafluoroacetylacetonate, C5HO2F6"}, "face": "θ-CuAl₂(101)", "about": "Part of a network of reactions for the thermal atomic layer deposition of CuAl2 on itself. The slab was cut from the crystal at rev-vdW-DF2's lattice (a = 6.044, c = 4.870 Å), and is 6.3 Å thick, with its lowest 42% of atoms held and Al and Cu outermost. In rev-vdW-DF2 its surface energy is 20% above that of the lowest face that was tried, (001), at chemical potentials midway between those of the film's equilibria with its two neighbouring solids. In rev-vdW-DF2's tests of this slab with Cl, CO and an adatom, a finer k-mesh than the energies' moved an energy of adsorption by up to 0.03 eV (2.5%), a wider cell (where the site was the same) by 0.01 eV (1.1%), and more held layers by 0.11 eV (10.4%), where the percentages are of those energies' mean size. By rev-vdW-DF2's static energies this ending would take up more Al even at the film's Al-poor limit, so a lone fragment here binds to a face that would probably be partly covered. The film is taken to be this form of the crystal, though it may grow in another, or be amorphous.", "method": "Plane-wave PAW DFT. rev-vdW-DF2 made the structures and vibrations, from starts that learned potentials proposed, and r²SCAN+rVV10, optB88-vdW and RPBE are single points on those structures. optB88-vdW is close kin to rev-vdW-DF2, so their agreement shows little, and RPBE has no dispersion, so it binds large fragments too weakly. A star marks what is adsorbed. Each fragment is alone in its cell on a clean face, where a film that grows is crowded and rough. Energies are electronic, with no zero-point energy unless they say so. The slab is Al64Cu32, with its lowest 40 atoms held, in a cell of 1.88 nm² by 25 Å, with a dipole correction. Its k-mesh is 2×2 shifted for structures and 2×2 shifted for energies, which are extrapolated from a Gaussian smearing of 0.2 eV. Each energy had a search for lower electronic states. rev-vdW-DF2's also tested for a magnet, and the other methods have spin only where it found one. Free molecules and solids were relaxed in rev-vdW-DF2 too, in cells and meshes of their own, and each method has one cutoff for them and the slab. Atoms count as bonded within 1.22 times the sum of their covalent radii plus 0.1 Å, and hollows of different stacking aren't told apart. Wavenumbers are with the slab held still, so by the reduced mass the stretch of a bond to one of its atoms is too low, by up to about half where that atom is much the lighter.", "search": "The learned potential PET-MAD relaxed 112 starts, which were made by docking it at random sites. It then tried 96 changes to the lowest. Another learned potential relaxed 144 more starts. DFT relaxed 4 of the proposed structures.", "known_errors": ["Against 9 binding energies of H, O and small molecules on Ru, Rh and Ir, derived from measurements, the mean absolute error was 0.33 eV (29% of the mean size) in rev-vdW-DF2, 0.49 (43%) in r²SCAN+rVV10, 0.33 (29%) in optB88-vdW and 0.29 (25%) in RPBE. In rev-vdW-DF2, all of them were too strong. RPBE's error is mostly that of NH₃ and two alkanes, which it binds too weakly or not at all. In rev-vdW-DF2, 7 differences between them of over 0.2 eV (0.61 on average) were 25% off, and 100% had the right sign. So rev-vdW-DF2 missed our pass mark (0.2 eV and 25%, with differences under 50% off and 85% right in sign). Trends between faces are barely tested. No measured case had a halogen, a precursor or a large ligand, or was on Mo or a compound.", "In all 26 whole reactions that were checked against tabulated enthalpies (of metal halides, carbonyls and RuO₄), all four methods put the way from the gaseous precursor to the film too far uphill, by a mean 1.6 to 1.9 eV a molecule (47% to 57% of the mean size). Their spread doesn't show this error, and how it's shared among the steps is unknown.", "A random 75 early fragments were searched again, about three times as hard and from another seed. In rev-vdW-DF2 that found a state over 0.1 eV lower (3% of a mean formation energy) in 6 of them, by at most 0.8 eV. The larger ones among them had had about 50 to 65 starts on PET-MAD, where later ones have 112."], "first_starts_that_became_something_else_on_PET-MAD": {"Al(hfac)Cl* + Cl*": 24, "Al(CF2C(O)CHC(CF3)O)Cl2* + F*": 11, "Al(CF2C(O)CHC(CF3)O)Cl* + Cl* + F*": 7, "Al(CF3C(O)CHC(CF)O)Cl2* + 2 F*": 4, "others": 9}, "adsorption_energy_eV": {"reaction": "Al(hfac)Cl2(g) → Al(hfac)Cl2*", "rev-vdW-DF2": -1.66, "r²SCAN+rVV10": -1.74, "optB88-vdW": -1.92, "RPBE": 0.15, "range": "2.07 eV, 151% of their mean size (0.26 eV without RPBE)", "signs": "differ, but only by RPBE's"}, "formation_energy_eV": {"reaction": "Al(solid) + 2 HCl(g) + 2 H2O(g) + 5 CH4(g) + 6 HF(g) → Al(hfac)Cl2* + 15.5 H2(g)", "rev-vdW-DF2": 4.14, "r²SCAN+rVV10": 4.63, "optB88-vdW": 3.31, "RPBE": 7.85, "range": "4.54 eV, 91% of their mean size (1.32 eV without RPBE)", "signs": "agree"}, "desorption": {"about": "Whole, by detailed balance with an ideal gas, assuming that every collision sticks with no barrier, on 15 sites a nm². It may react sooner. The adsorbate's atoms vibrate harmonically on a rigid slab, with imaginary modes and those under 50 cm⁻¹ raised to that, which understates the entropy of what is loosely bound.", "°C": [200, 300, 400], "rev-vdW-DF2_zero_point_change_on_adsorbing_eV": -0.04, "free_energy_of_adsorption_at_10_Pa_eV": {"rev-vdW-DF2": [-0.22, 0.08, 0.37], "r²SCAN+rVV10": [-0.3, 0.0, 0.29], "optB88-vdW": [-0.49, -0.19, 0.11]}, "log10_rate_constant_per_s": {"rev-vdW-DF2": [1.3, 4.3, 6.4], "r²SCAN+rVV10": [0.5, 3.6, 5.8], "optB88-vdW": [-1.5, 2.0, 4.4], "range": [2.8, 2.3, 2.0]}, "unbound_at_this_structure_or_too_weakly_bound_for_a_rate_in": ["RPBE"]}, "in_rev-vdW-DF2": {"bonded": "Cl to 1 Al; C to 1 Al; O to 1 Al", "bonds_to_the_slab_Å": {"Cl2–Al(s)": [2.54], "C8–Al(s)": [2.07], "O9–Al(s)": [1.94]}, "own_bonds_Å": {"Al1–Cl2": 2.23, "Al1–Cl3": 2.09, "Al1–O4": 1.76, "O4–C5": 1.32, "C5–C6": 1.36, "C6–C8": 1.5, "Al1–O9": 1.83, "C8–O9": 1.5, "C8–C10": 1.52, "C10–F11": 1.37, "C10–F12": 1.36, "C10–F13": 1.35, "C5–C14": 1.52, "C14–F15": 1.36, "C14–F16": 1.35, "C14–F17": 1.36}, "bader_charge_e": -1.77, "bader_charges_e": {"Al1": 2.46, "Cl2": -0.86, "Cl3": -0.8, "O4": -1.31, "C5": 0.65, "C6": -0.07, "C8": -0.13, "O9": -1.4, "C10": 1.7, "F11": -0.63, "F12": -0.65, "F13": -0.64, "C14": 1.74, "F15": -0.65, "F16": -0.62, "F17": -0.63}, "work_function_eV": {"clean": 4.58, "with_it": 5.16}, "largest_move_of_a_slab_atom_Å": 0.76, "wavenumbers_cm-1": "25 29 41 42 49 59 60 70 90 96 104 133 144 165 176 222 236 258 276 281 296 368 380 396 460 492 498 515 541 572 598 618 673 678 709 730 749 808 869 924 1018 1051 1061 1092 1113 1127 1179 1244 1378 1584 3075", "poses_and_their_eV_above_it_on_the_structures_mesh": [["Cl to 1 Al; C to 1 Al; O to 1 Al", 0.0], ["Cl to 1 Al; C to 1 Cu; O to 1 Al", 0.03], ["Cl to 1 Al; O to 1 Al; C to 1 Al", 0.09], ["Cl to 1 Cu; C to 1 Cu; O to 1 Al", 0.13]], "structure_Å": "Al1 0.00 0.00 2.92; Cl2 -0.01 -2.04 2.03; Cl3 1.74 0.13 4.08; O4 -1.62 0.09 3.60; C5 -2.59 0.78 3.03; C6 -2.44 1.80 2.14; H7 -3.33 2.34 1.81; C8 -1.09 2.32 1.72; O9 -0.12 1.19 1.54; C10 -0.50 3.25 2.77; F11 -0.31 2.65 3.98; F12 0.72 3.74 2.40; F13 -1.32 4.31 2.98; C14 -3.97 0.28 3.42; F15 -4.97 1.05 2.91; F16 -4.12 0.24 4.75; F17 -4.17 -0.99 2.95; Al(s) -1.57 -1.95 0.03; Al(s) -1.42 3.30 -0.07; Al(s) 0.42 0.85 -0.29"}, "notes_on_the_results": {"doubts": ["It moves an atom of the slab by 0.76 Å, so it doesn't simply lie on the face as that was cut."]}, "run_times": ["a search for a fragment's poses with the learned potential PET-MAD (113 atoms): 1,202 s on 16 vCPUs (AMD EPYC).", "relaxations with a learned potential, and not DFT (113 atoms): 33 s on one shared H100.", "rev-vdW-DF2 relaxation of a slab, 5 runs (96 to 113 atoms): 142 to 497 s each on 16 vCPUs (AMD EPYC, Intel Xeon).", "rev-vdW-DF2 single point on a slab, with a search for lower electronic states, 4 runs (96 to 113 atoms): 40 to 460 s each on 16 vCPUs (AMD EPYC, Intel Xeon).", "r²SCAN+rVV10 single point on a slab, with a search for lower electronic states, 2 runs (96 to 113 atoms): 136 to 167 s each on 16 vCPUs (AMD EPYC, Intel Xeon).", "optB88-vdW single point on a slab, with a search for lower electronic states, 2 runs (96 to 113 atoms): 31 to 144 s each on 16 vCPUs (AMD EPYC, Intel Xeon).", "RPBE single point on a slab, with a search for lower electronic states, 2 runs (96 to 113 atoms): 27 to 82 s each on 16 vCPUs (AMD EPYC, Intel Xeon).", "rev-vdW-DF2 force constants of an adsorbate by finite differences in the DFT code, 3 runs (113 atoms): 729 to 2,060 s each on 16 vCPUs (AMD EPYC, Intel Xeon)."]}